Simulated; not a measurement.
{"material": "amorphous Ge₄₉Sn₁₃Se₃₈", "family": "infrared chalcogenide glasses", "design": {"base": "Ge", "second": "Se", "second_percent": 38, "third": "Sn", "third_percent": 13, "fourth": null, "fourth_percent": 0}, "nominal_atomic_percent": {"Ge": 49.0, "Se": 38.0, "Sn": 13.0}, "method": "A learned potential (a NEP) cooled 6 melts of about 100 atoms (starting temperature 1200 K) at 0.7 K/ps, under 0.3 GPa, and another, PET-MAD, annealed them. r²SCAN+rVV10 then relaxed each glass's atoms and volume at 0 K. The melts were cooled under a load, which was chosen to bring six trial glasses near their measured densities. So fast a quench leaves more disorder than a real glass has, and the composition may really crystallise or unmix. The cells were relaxed in r²SCAN+rVV10 at one k-point, without spin, first by VASP and then more tightly by our DFT code, which moved a cell's atoms by up to 0.48 Å. The density, the neighbours, the spectrum and HSE06's levels are our DFT code's, of the cells as it left them. The moduli, the formation energy and any dielectric constant are VASP's, of the cells as VASP had left them. A cell counts as relaxed if no force is over 0.15 eV/Å. A learned potential proposes how the ions follow a strain or a field, and directions in which it slides are pinned. That can leave one cell's modulus a fifth too high. The moduli are Voigt's averages, an upper bound. Neighbours are counted within 0.4 Å of the sum of their covalent radii but not across four-membered rings, and their means are over the atoms. The mean bond length averages each kind of bond's median. The formation energy is from the elements' crystals and molecules, whose runs had their own cutoff and k-meshes, with no correction. The electrons' responses are plain r²SCAN's. The spectrum is our DFT code's, of independent electrons on a 2×2×2 mesh, with the empty bands raised by HSE06's shift. Tauc's line is fitted where α is 100,000 to 400,000 per cm. The index is at 1550 nm, from that spectrum alone. The index leaves out the defects' absorption, below the Tauc gap or under 0.25 eV in r²SCAN. A nearly gapless cell's index can be a fifth from the others'. In plain r²SCAN the mean gap of the cells is 0.58 eV at Γ, but 0.32 eV on the spectrum's mesh, so a gap at Γ can overstate a cell's band gap.", "check_against_measurements": {"summary": "Against measurements on chalcogenide films and glasses, this method's mean error, and its root-mean-square error in a change, were: density 3% low and 4% (32 cases, and 1 with no value); Young's modulus 14% low and 20% (32 cases); index 7% high and 11% (18 cases); dielectric constant κ 4% high and 24% (8 cases, and 2 with no value); Tauc gap 22% low and 29% (27 cases). Over amorphous materials of all sorts, they were 1% high and 2% for 50 bond lengths, and 1% high and 13% for 53 coordination numbers. Between like materials the Tauc gap did no better than predicting no change. There were too few cases to judge dielectric constant κ. No formation energy or thermal conductivity was compared. The check didn't have our DFT code's relaxation, spectra and levels, so the errors with those are untested.", "properties": {"density": {"bar": "met", "least_change_taken_as_resolved": "10%"}, "Young's modulus": {"bar": "missed, with an error in a change of 20%, against a bar of 13% and 44% for predicting no change", "least_change_taken_as_resolved": "22%"}, "refractive index": {"bar": "missed, with an error in a change of 11%, against a bar of 3.5% and 22% for predicting no change", "least_change_taken_as_resolved": "13%"}, "mean bond length": {"bar": "missed, with an error in a change of 2.7% among films, against a bar of 2% and 22% for predicting no change", "least_change_taken_as_resolved": "4%"}, "mean coordination number": {"bar": "missed, with an error in a change of 13% (15% among films), against a bar of 10% and 69% for predicting no change", "least_change_taken_as_resolved": "17%"}}, "failed": {"Tauc gap, between like materials": "an error in a change of 29%, against a bar of 9% and 24% for predicting no change"}}, "density_g_per_cm3": {"mean": 5.202, "standard_error": 0.023, "cells": 6}, "youngs_modulus_gpa": null, "refractive_index": {"mean": 4.319, "standard_error": 0.047, "cells": 6}, "static_dielectric_constant": {"mean": 26.698, "standard_error": 0.766, "cells": 3}, "tauc_gap_ev": {"mean": 0.586, "standard_error": 0.035, "cells": 6}, "mean_coordination": {"mean": 3.287, "standard_error": 0.011, "cells": 6}, "mean_bond_length_angstrom": {"mean": 2.559, "standard_error": 0.004, "cells": 6}, "formation_energy_ev_per_atom": {"mean": -0.1, "standard_error": 0.003, "cells": 6}, "reuss_lower_bound_on_youngs_modulus_gpa": null, "neighbours": {"Ge": {"Ge": {"number": 2.34, "median_distance_angstrom": 2.494}, "Se": {"number": 1.323, "median_distance_angstrom": 2.456}, "Sn": {"number": 0.18, "median_distance_angstrom": 2.796}}, "Se": {"Ge": {"number": 1.706, "median_distance_angstrom": 2.456}, "Sn": {"number": 0.868, "median_distance_angstrom": 2.808}}, "Sn": {"Ge": {"number": 0.679, "median_distance_angstrom": 2.796}, "Se": {"number": 2.538, "median_distance_angstrom": 2.808}, "Sn": {"number": 0.051, "median_distance_angstrom": 3.057}}}, "spectrum": {"note": "Near and below the gap it includes the defect states that so fast a quench leaves. There one cell's transition can dominate, and so coarse a mesh can exaggerate it. Points that those lowest transitions dominate are left out.", "photon_energy_ev": [0.1, 1.1, 1.6, 2.1, 2.6, 3.1, 3.6], "epsilon_2": [0.0, 5.904, 9.465, 11.795, 13.065, 14.227, 14.821]}, "each_cells_hse06_gap_between_levels_at_gamma_ev": [0.788, 0.75, 0.848, 0.859, 0.757, 0.923], "hse06_shift_of_the_spectrum_ev": 0.288, "each_cells_refractive_index": [4.342, 4.388, 4.088, 4.348, 4.426, 4.328], "notes_on_the_results": {"why_null": "Values of youngs_modulus_gpa and reuss_lower_bound_on_youngs_modulus_gpa that aren't known to be sound are left out.", "remarks": ["Cell 1 gave no response to a field. The electrons didn't reach self-consistency.", "HSE06's highest filled and lowest empty levels at Γ may be a defect's.", "HSE06's shift is how much further apart it puts the six levels on each side of the gap, on average, than r²SCAN does.", "Tauc's line is fitted to the cells' mean r²SCAN spectrum of independent electrons, raised by HSE06's shift, where α is 100,000 to 400,000 cm⁻¹.", "The cells that have a spectrum have a mean density of 5.202 g/cm³.", "These cells' mean spectrum absorbs at the index's wavelength (α is about 30,000 cm⁻¹), so that figure is the real part."]}, "run_times": ["melt and quench on a learned NEP in LAMMPS, and an anneal on PET-MAD-S 1.6, 6 runs (100 atoms): 1,205 to 1,293 s each on 4 vCPUs (AMD EPYC).", "r²SCAN+rVV10 relaxation in our DFT code, 6 runs (100 atoms): 52 to 174 s each on 8 vCPUs (AMD EPYC).", "r²SCAN optical spectrum and HSE06 levels in our DFT code, 6 runs (100 atoms): 108 to 149 s each on 16 vCPUs (AMD EPYC)."]}